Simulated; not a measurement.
{"formula": "Y6Ir5Ag", "space_group": "Immm", "property": "Mössbauer parameters", "of": {"nucleus": "193Ir"}, "method": {"name": "r²SCAN", "program": "dft", "known_error": "These runs use's own PAW data, which differ from the ground state's."}, "notes": ["Spin–orbit coupling is left out, which can move the gradients at and beside Ir. In our tests it moved some heavy elements' by next to nothing, and Bi's in Bi₂Se₃ by over half."], "caution": "Some of these results are doubtful; see the notes after them.", "structure": {"cell": {"a": 4.91, "b": 6.768, "c": 14.753}, "sites": [["Y", "4g", 0, 0.2426, 0], ["Y", "8l", 0, 0.2533, 0.3298], ["Ir", "2b", 0, 0.5, 0.5], ["Ir", "4i", 0, 0, 0.1663], ["Ir", "4j", 0.5, 0, 0.3357], ["Ag", "2c", 0.5, 0.5, 0]], "relaxed_in": "r²SCAN", "starting_structure": "a guess, made by putting other elements into another crystal's structure, and relaxing or resizing it with learned potentials"}, "values": {"sites": {"Ir1": {"isomer_shift_mm_per_s": 1.65, "quadrupole_splitting_mm_per_s": null}, "Ir2": {"isomer_shift_mm_per_s": 1.38, "quadrupole_splitting_mm_per_s": -0.37, "Vzz_1e21_V_per_m2": -2.38, "asymmetry": 0.2, "Vzz_axis": "along b"}, "Ir3": {"isomer_shift_mm_per_s": 1.64, "quadrupole_splitting_mm_per_s": -0.36, "Vzz_1e21_V_per_m2": -2.34, "asymmetry": 0.03, "Vzz_axis": "along b"}}, "mean_isomer_shift_mm_per_s": 1.54}, "ground_state": {"method": "r²SCAN", "program": "dft", "energy_above_hull_meV_per_atom": 7, "magnetic_order": "none"}, "notes_on_the_results": {"notes": ["The parameters are for atoms at rest. Velocities are for the γ ray of 73 keV. The splitting has the sign of eQVzz, for the ground level's tabulated quadrupole moment Q of +751 mb (Stone, IAEA, INDC(NDS)-0833, 2021). A site's number counts its element's sites in the structure's order.", "At Ir1 the quadrupole splitting comes out as 0.37 mm/s in size. That isn't given as a value, since a coarser mesh of k-points changes it by 0.12 mm/s.", "At Ir3, a coarser mesh of k-points changes the quadrupole splitting by 0.03 mm/s.", "By Löwdin's projections in the DFT code, Ir2's d orbitals hold 8.15 electrons, and dxy + dx²−y² − (dxz + dyz)/2 − dz² is +0.04, with z along the axis of Vzz; Ir3's d orbitals hold 8.16 electrons, and dxy + dx²−y² − (dxz + dyz)/2 − dz² is +0.07, with z along the axis of Vzz. These counts move charge from anions to cations, so they compare only between sites with like neighbours, and to about 0.03 electron. A positive imbalance makes Vzz more positive, but uneven p orbitals, which aren't counted, often outweigh it.", "The isomer shift is against Ir metal, from the density at the nucleus by a straight line that is fitted to the measured shifts of 7 sites. So few sites make the known error itself unsure, and five of them are complex ions, which we calculated in salts of our own choice."]}, "run_times": {"this_property": ["r²SCAN single point with electric field gradients (12 atoms, 960 k-points): 3.0 min on 4 vCPUs (Intel Xeon).", "r²SCAN single point with electric field gradients on a coarser k-mesh as a check (12 atoms, 432 k-points): 75 s on 4 vCPUs (Intel Xeon).", "r²SCAN single point (12 atoms, 432 k-points): 14 s on 16 vCPUs (AMD EPYC).", "Together these used 21 vCPU-minutes."]}}